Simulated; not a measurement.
{"formula": "MnCuAl2", "space_group": "P4/mmm", "property": "orbital make-up of the electronic states", "method": {"name": "r²SCAN, with Löwdin's projections of the states", "program": "our DFT code", "known_error": "In our tests on 61 crystals, our DFT code and VASP agreed within 0.05 eV on a centre and 1 point on a share nine times in ten, but another choice of orbitals often changes a share by 10 to 60% of itself, and typically moves a centre by 0.1 eV, or by 0.3 for an early metal's d and 0.7 for a metal's p."}, "notes": ["Our DFT code projects the states on free atoms' orbitals, made orthogonal by Löwdin's method, and our own script averages over energy, so counts and shares are approximate.", "A shell's centre is the mean energy of the middle 80% of its filled states, over all its element's atoms, and its marks are the means around their 10% and 90% points. Its count includes its share of the bonds, so a formally empty shell has one too.", "Energies are from the Fermi level, and states are counted down to −12 eV, or −17 for Al 3p. A shell may have gaps between its marks, so its centre is a mean and needn't be a level. Weight in a distant band can pull a mark far out, and the centre too.", "Densities of states are of both spins, and are converged to about 5%, except beside narrow peaks and in dips. Those at the Fermi level are averaged over about 0.1 eV, so beside a steep edge they take in its tail.", "The rest of the states lies in shells that aren't named, such as most elements' outer s, or in no orbital, as between the atoms. Most metals' empty p shells aren't projected on, so their neighbours' counts and shares take in part of that weight.", "The remaining notes are on the crystal's structure and ground state.", "r²SCAN can give a metal moments that are too large, or that the real one lacks, and can choose the wrong order."], "structure": {"cell": {"a": 2.811, "c": 6.75}, "sites": [["Mn", "1a", 0, 0, 0], ["Cu", "1b", 0, 0, 0.5], ["Al", "2h", 0.5, 0.5, 0.2576]], "relaxed_in": "r²SCAN", "starting_structure": "a calculated one from the Materials Project"}, "values": {"filled_shells": {"Mn 3d": {"electrons_per_atom": 5.9, "centre_eV": -2.46, "lower_mark_eV": -4.3, "upper_mark_eV": -0.8}, "Cu 3d": {"electrons_per_atom": 9.7, "centre_eV": -4.23, "lower_mark_eV": -5.4, "upper_mark_eV": -3.1}, "Al 3p": {"electrons_per_atom": 2.5, "centre_eV": -4.26, "lower_mark_eV": -8.3, "upper_mark_eV": -1.1}}, "states_at_the_fermi_level_per_eV_per_atom": 0.3, "mean_states_per_eV_per_atom_in_ranges_from_the_fermi_level": {"−1.5 to 0 eV": 0.42, "−0.3 to 0 eV": 0.31, "0 to 0.3 eV": 0.29, "0 to 1.5 eV": 0.39}, "shares_at_the_fermi_level_percent": {"Mn 3d": 46, "Al 3p": 33, "Cu 3d": 5, "the rest": 16}, "states_at_the_fermi_level_per_eV_per_atom_of_its_element": {"Mn 3d": 0.55, "Cu 3d": 0.055, "Al 3p": 0.2}}, "ground_state": {"method": "r²SCAN", "program": "our DFT code", "energy_above_hull_meV_per_atom": 0, "magnetic_order": "antiferromagnetic"}, "notes_on_the_results": {"notes": ["Within 1.5 eV of the Fermi level the density of states, per eV and atom and averaged over about 0.1 eV, is highest (0.63) at −1.05 eV. Within 1.5 eV of the Fermi level it is lowest (0.25) at +0.50 eV."]}, "run_times": {"this_property": ["Our DFT code, r²SCAN single point with density of states (8 atoms, 507 k-points, 2,645-point k-mesh for the density of states, spin-polarised): 8 s on 16 vCPUs (AMD EPYC)."]}}